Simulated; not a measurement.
{"formula": "Ba2RhPdIn4", "space_group": "Amm2", "property": "plasma frequency and Fermi velocity", "method": {"name": "r²SCAN", "program": "The DFT code and BoltzTraP2 26.3.1", "known_error": "In our tests on 28 metals, its plasma frequencies missed the measured ones by 13% in the median and were mostly too high, most of all in the magnets Fe and FeSn, at 1.7 and 2.6 times the measured."}, "notes": ["BoltzTraP2 interpolated the bands from 1145 irreducible k-points. The sums over the Fermi surface are at 300 K, without spin–orbit coupling. The plasma frequency is Drude's, unscreened. All electrons are taken to have one mean free path λ, which isn't calculated. Correlations that make electrons heavier are left out."], "values": {"plasma_frequency_eV": 3.71, "rms_fermi_velocity_1e5_m_per_s": 5.57, "resistivity_times_mean_free_path_1e-16_ohm_m2": 21.0, "lowest_plasma_frequency_eV": 3.63, "highest_plasma_frequency_eV": 3.84, "resistivity_times_mean_free_path_along_best_axis_1e-16_ohm_m2": 19.4, "resistivity_times_mean_free_path_along_worst_axis_1e-16_ohm_m2": 22.6}, "structure": {"cell": {"a": 8.033, "b": 4.583, "c": 11.589}, "sites": [["Ba", "2a", 0, 0, 0], ["Ba", "2b", 0.5, 0, 0.0965], ["Rh", "2a", 0, 0, 0.2623], ["Pd", "2b", 0.5, 0, 0.8263], ["In", "4c", 0.1897, 0, 0.7161], ["In", "4c", 0.3027, 0, 0.3792]], "relaxed_in": "r²SCAN", "starting_structure": "a calculated one from the Open Quantum Materials Database"}, "ground_state": {"method": "r²SCAN", "program": "dft", "energy_above_hull_meV_per_atom": 0, "magnetic_order": "none"}, "notes_on_the_results": {"notes": ["The plasma frequency is 3.84 eV along b, 3.65 along a and 3.63 along c, with a root mean square of 3.71. On their own k-mesh, these sums have 0.45 states per eV and atom at the Fermi level.", "The resistivity times λ is 19.4 × 10⁻¹⁶ Ω m² along b, 21.1 along c and 22.6 along a, with a harmonic mean of 21.0."]}, "run_times": {"this_property": ["r²SCAN single point with band energies (8 atoms, 240 k-points, bands at 70 k-points): 36 s on 4 vCPUs (AMD EPYC).", "r²SCAN single point with band energies, 6 runs (8 atoms, 240 k-points): from 19 s (bands at 172 k-points) to 59 s (bands at 1,145 k-points) on 16 vCPUs (AMD EPYC), summing to 3.2 min.", "BoltzTraP2, band interpolation and Boltzmann transport, 4 runs (8 atoms, 5 bands): from 5 s (70 irreducible k-points) to 9 s (1,145 irreducible k-points) on 4 vCPUs (AMD EPYC), summing to 25 s.", "Together these used 55 vCPU-minutes."]}}